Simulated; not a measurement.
{"material": "amorphous SiO₂/largely crystalline HfO₂ with an oxide layer of 75% Lu and 25% Sc", "family": "dipole layers between amorphous silica and largely crystalline hafnia", "design": {"dopant": "Sc", "codopant": "Lu", "share": 75}, "added_cations_1e14_per_cm2": {"Lu": 5.44, "Sc": 1.81}, "method": "Learned potentials made this structure. NEP89 quenched the two films, and PET-MAD relaxed them, and then, with every mass set to 25 u, melted the middle of the stack at 5000 K, held it at 3200 K for 4.5 ps, cooled it to 1400 K in 9 ps and then to 100 K, and relaxed it. r²SCAN at 500 eV (PAW, Γ point, dipole correction) then relaxed it for up to 12 steps, towards 0.12 eV/Å. Atoms tagged 0 stayed where the potentials put them, and those tagged 2 moved as one body. The undoped stacks' and crystalline oxides' values were calculated beforehand in the DFT code, with the same PAW files. A threshold shift is the vacuum step of a blank, which is the same stack with a layer of HfO₂, less this stack's.", "check_against_measurements": "This method missed its check: for six elements, differences between mean shifts were 0.32 V off, where 0.25 was allowed and predicting no change gives 0.44. That supports a large change's direction, and not its size. The other quantities are unchecked. No measured shift was compared for Lu. Measured with Sc alone, in other stacks: −0.05 V for a whole film of its oxide, with fixed charge taken out (Adachi et al., ECS Transactions 11(4), 157, 2007).", "limits": "There is no silicon channel, gate metal or fixed charge, and the layer was put at the interface by hand. The potentials have no explicit long-range electrostatics. PET-MAD's energies favour large dipoles more than r²SCAN's do, so it probably exaggerates differences between layers. The slab's free faces can set its gap. The melt's height is fixed by an assumed volume for each oxide, which the added thickness mostly repeats.", "note": "This is one small glass. Its step scatters from glass to glass by 0.6 to 1.2 V, depending on the layer, so only the mean of many is a prediction. A state's shares are as the DFT code divides it among the atoms, and another division would give other shares.", "zero_of_the_shifts": "The blank only adds HfO₂ to HfO₂, which should shift nothing, yet its vacuum step lies 0.26 ± 0.05 V from that of the stack with no layer, for an unknown cause. So the zero of these shifts is unsure by about that much, and those from the blank were mostly more negative than the measured ones. This layer's mean shift is negative from the blank and positive from the stack with no layer, so the calculation doesn't show which way it moves a threshold.", "threshold_shift_of_all_cells_V": {"mean": -0.256, "standard_error": 0.078, "cells": 124, "mean_from_the_stack_with_no_layer": 0.012}, "r2SCAN": {"vacuum_step_hafnia_less_silica_eV": -0.932, "slab_gap_eV": 3.806, "highest_filled_state_shares": {"Si": 0.0, "O": 0.95, "Hf": 0.04, "Lu": 0.01, "Sc": 0.0}, "lowest_empty_state_shares": {"Si": 0.01, "O": 0.22, "Hf": 0.08, "Lu": 0.0, "Sc": 0.7}, "threshold_shift_V": -0.029, "largest_force_left_eV_per_angstrom": 0.112, "dopants": {"Lu": {"effective_coordination_number": 4.72, "oxygen_bond_angstrom": 2.156, "share_of_its_oxygens_on_Si": 0.48, "share_of_its_oxygens_on_Hf": 0.76}, "Sc": {"effective_coordination_number": 4.36, "oxygen_bond_angstrom": 2.06, "share_of_its_oxygens_on_Si": 0.44, "share_of_its_oxygens_on_Hf": 0.78}}, "Si_O_Si_bridges": 39, "oxygens_on_one_Si": 18, "O_O_bonds": 0}, "structure_from_the_learned_potentials": {"cell_angstrom": [10.5, 10.5, 29.0], "elements": "Si O Si O O Si Si O Si O O O O Si O Si O O O O Si O Si O O Si Si Si O O O O Si O O Si O O O Si O O O Si O Si O O O O O O O Si Si O O O O O O O Si Si Si O Si O O Si O O Hf Hf Hf Hf Hf O O O Hf Hf O Hf Hf O O O O O O Hf O O O O O O Hf Hf O Hf O O O O O O Hf O O O Hf O Hf O Hf Hf O O O O O Hf O Hf O O O O O Hf Hf O Hf Hf O O O O O O O O Lu O O O O Lu O O Lu O O Lu Sc O O O Lu Lu Sc O", "tags": "11110010100100000000010111100001010100101010001010110011000111111111001122212222211122112112121211111212111212122212112122121212122112212111212211111111111111111111", "positions_angstrom": [[6.912, 4.749, 9.042], [2.586, 1.82, 12.091], [9.758, 5.345, 17.026], [4.149, 7.168, 19.405], [0.617, 8.298, 5.768], [5.634, 7.336, 8.448], [4.877, 4.236, 11.105], [6.863, 6.361, 8.898], [8.685, 9.993, 14.215], [8.092, 10.269, 7.844], [0.619, 5.64, 5.903], [5.077, 7.723, 9.958], [3.835, 1.949, 5.277], [0.667, 4.243, 6.733], [4.625, 6.351, 7.622], [8.202, 0.136, 6.249], [4.425, 3.103, 7.519], [7.179, 9.641, 5.438], [0.771, 4.534, 8.332], [8.822, 2.155, 8.478], [4.677, 1.736, 8.357], [5.461, 4.218, 9.587], [8.435, 2.931, 7.111], [3.59, 7.117, 11.91], [6.207, 6.906, 15.506], [2.443, 5.925, 11.733], [4.093, 1.618, 11.43], [1.352, 7.004, 6.364], [7.817, 1.752, 6.126], [5.42, 7.312, 5.276], [9.778, 3.491, 6.411], [2.269, 9.656, 9.963], [3.579, 0.453, 5.92], [8.041, 0.682, 10.447], [2.006, 3.444, 6.301], [5.227, 7.093, 11.484], [9.753, 10.49, 5.769], [1.272, 7.04, 7.997], [6.084, 7.906, 12.514], [5.799, 8.831, 5.842], [4.67, 0.197, 11.793], [2.869, 7.014, 5.815], [0.948, 1.432, 9.357], [7.788, 0.97, 8.892], [6.238, 1.427, 8.681], [0.658, 9.84, 6.265], [7.935, 4.458, 10.25], [2.009, 0.063, 5.711], [9.716, 6.25, 9.643], [0.725, 9.852, 7.874], [10.193, 9.747, 10.318], [8.315, 8.426, 14.7], [3.978, 0.544, 7.498], [3.627, 3.347, 6.123], [9.118, 5.371, 10.887], [7.467, 0.217, 15.053], [5.976, 8.555, 7.435], [4.214, 4.76, 5.524], [7.401, 4.099, 7.634], [1.54, 5.932, 13.07], [2.47, 1.124, 15.333], [3.902, 1.877, 9.799], [0.708, 3.151, 18.713], [0.711, 6.023, 9.087], [9.306, 0.147, 11.328], [3.252, 4.555, 11.3], [0.946, 10.326, 9.386], [10.233, 4.316, 11.428], [4.566, 9.791, 5.359], [4.319, 6.324, 6.019], [8.616, 9.907, 12.591], [1.654, 6.224, 10.374], [6.946, 4.391, 22.192], [9.534, 2.638, 23.291], [4.283, 9.64, 23.284], [2.903, 0.47, 18.436], [9.536, 9.637, 23.288], [8.387, 0.891, 23.716], [5.537, 6.139, 21.708], [2.815, 6.14, 21.903], [1.7, 4.391, 22.195], [2.733, 5.782, 19.367], [1.768, 0.68, 20.112], [5.75, 2.859, 19.416], [9.533, 6.136, 23.29], [5.577, 4.394, 23.667], [6.023, 8.036, 17.894], [7.718, 4.915, 14.433], [0.327, 7.893, 23.657], [2.996, 9.04, 17.457], [10.488, 4.009, 17.535], [1.7, 7.891, 22.187], [4.254, 4.44, 19.601], [8.385, 4.391, 23.719], [0.505, 3.009, 13.927], [0.326, 4.386, 23.665], [5.008, 9.505, 15.759], [6.692, 1.05, 20.032], [6.549, 4.766, 16.134], [1.828, 6.266, 15.104], [5.088, 2.854, 11.876], [6.949, 7.886, 22.189], [1.292, 4.303, 19.815], [2.813, 2.643, 21.907], [9.727, 8.786, 19.184], [4.32, 10.111, 19.423], [0.899, 10.268, 17.959], [0.288, 2.633, 21.709], [1.055, 8.228, 17.79], [8.067, 6.137, 21.897], [2.703, 4.651, 15.494], [5.534, 2.649, 21.707], [6.95, 0.891, 22.189], [2.812, 9.641, 21.895], [10.407, 0.162, 19.633], [5.576, 0.892, 23.656], [1.081, 1.165, 13.757], [6.806, 8.911, 16.142], [8.387, 7.884, 23.716], [1.036, 8.127, 15.839], [8.062, 2.642, 21.902], [3.136, 7.894, 23.714], [6.849, 4.465, 20.056], [4.283, 2.642, 23.293], [2.025, 9.786, 13.302], [1.697, 0.89, 22.189], [7.05, 10.286, 17.669], [3.136, 0.889, 23.714], [4.498, 1.73, 17.844], [0.285, 9.642, 21.703], [5.577, 7.891, 23.66], [6.167, 9.635, 19.414], [5.852, 6.176, 19.446], [3.136, 4.394, 23.724], [4.285, 6.141, 23.293], [4.344, 7.36, 16.944], [5.536, 9.636, 21.7], [7.018, 7.784, 20.123], [3.486, 7.389, 15.101], [5.368, 3.194, 15.516], [0.292, 6.136, 21.71], [6.774, 3.096, 17.705], [0.327, 0.886, 23.663], [8.059, 9.638, 21.907], [1.065, 2.715, 10.877], [10.095, 0.145, 14.619], [8.714, 6.17, 12.234], [5.242, 5.579, 17.506], [2.424, 6.445, 17.489], [9.762, 4.616, 13.641], [10.242, 6.539, 18.043], [1.417, 7.455, 19.899], [3.293, 2.881, 16.215], [10.33, 5.626, 15.51], [10.316, 1.285, 11.941], [3.179, 9.304, 11.685], [9.848, 7.001, 19.954], [8.173, 5.354, 17.172], [2.023, 2.451, 18.027], [5.63, 5.534, 11.735], [2.828, 9.474, 15.228], [6.252, 1.468, 16.47], [7.35, 6.843, 13.698], [10.092, 2.048, 19.145]]}, "structure_after_r2SCAN": {"cell_angstrom": [10.5, 10.5, 29.0], "elements": "Si O Si O O Si Si O Si O O O O Si O Si O O O O Si O Si O O Si Si Si O O O O Si O O Si O O O Si O O O Si O Si O O O O O O O Si Si O O O O O O O Si Si Si O Si O O Si O O Hf Hf Hf Hf Hf O O O Hf Hf O Hf Hf O O O O O O Hf O O O O O O Hf Hf O Hf O O O O O O Hf O O O Hf O Hf O Hf Hf O O O O O Hf O Hf O O O O O Hf Hf O Hf Hf O O O O O O O O Lu O O O O Lu O O Lu O O Lu Sc O O O Lu Lu Sc O", "tags": "11110010100100000000010111100001010100101010001010110011000111111111001122212222211122112112121211111212111212122212112122121212122112212111212211111111111111111111", "positions_angstrom": [[6.957, 4.753, 9.042], [2.792, 1.689, 12.089], [10.169, 5.221, 17.001], [4.722, 6.998, 19.319], [0.617, 8.298, 5.768], [5.634, 7.336, 8.448], [4.987, 4.16, 11.1], [6.863, 6.361, 8.898], [9.037, 9.81, 14.095], [8.092, 10.269, 7.844], [0.619, 5.64, 5.903], [5.113, 7.699, 9.988], [3.835, 1.949, 5.277], [0.667, 4.243, 6.733], [4.625, 6.351, 7.622], [8.202, 0.136, 6.249], [4.425, 3.103, 7.519], [7.179, 9.641, 5.438], [0.771, 4.534, 8.332], [8.822, 2.155, 8.478], [4.677, 1.736, 8.357], [5.524, 4.183, 9.574], [8.435, 2.931, 7.111], [3.727, 7.009, 11.925], [6.566, 6.786, 15.433], [2.57, 5.848, 11.701], [4.267, 1.546, 11.388], [1.352, 7.004, 6.364], [7.817, 1.752, 6.126], [5.42, 7.312, 5.276], [9.778, 3.491, 6.411], [2.412, 9.664, 9.841], [3.579, 0.453, 5.92], [8.143, 0.646, 10.426], [2.006, 3.444, 6.301], [5.361, 7.004, 11.498], [9.753, 10.49, 5.769], [1.272, 7.04, 7.997], [6.267, 7.81, 12.486], [5.799, 8.831, 5.842], [4.9, 0.124, 11.607], [2.869, 7.014, 5.815], [1.053, 1.432, 9.345], [7.788, 0.97, 8.892], [6.238, 1.427, 8.681], [0.658, 9.84, 6.265], [8.009, 4.458, 10.223], [2.009, 0.063, 5.711], [9.798, 6.261, 9.653], [0.725, 9.852, 7.874], [10.323, 9.695, 10.259], [8.687, 8.252, 14.588], [3.978, 0.544, 7.498], [3.627, 3.347, 6.123], [9.235, 5.31, 10.848], [7.854, 0.059, 14.936], [5.976, 8.555, 7.435], [4.214, 4.76, 5.524], [7.401, 4.099, 7.634], [1.691, 5.812, 13.05], [2.84, 0.993, 15.205], [3.942, 1.911, 9.804], [1.22, 3.025, 18.592], [0.782, 6.005, 9.096], [9.444, 0.099, 11.262], [3.361, 4.469, 11.284], [1.049, 10.328, 9.354], [10.37, 4.252, 11.328], [4.566, 9.791, 5.359], [4.319, 6.324, 6.019], [8.821, 9.767, 12.496], [1.784, 6.193, 10.35], [7.59, 4.21, 22.045], [10.178, 2.457, 23.144], [4.927, 9.459, 23.137], [3.449, 0.323, 18.296], [10.18, 9.456, 23.141], [9.031, 0.71, 23.569], [6.181, 5.958, 21.561], [3.459, 5.959, 21.756], [2.344, 4.21, 22.048], [3.304, 5.633, 19.255], [2.363, 0.528, 19.975], [6.317, 2.69, 19.301], [10.177, 5.956, 23.143], [6.221, 4.212, 23.52], [6.524, 7.873, 17.799], [8.096, 4.815, 14.387], [0.971, 7.712, 23.51], [3.487, 8.886, 17.35], [10.897, 3.87, 17.472], [2.344, 7.71, 22.04], [4.841, 4.27, 19.51], [9.029, 4.21, 23.572], [0.814, 2.895, 13.721], [0.97, 4.205, 23.518], [5.439, 9.381, 15.693], [7.298, 0.869, 19.9], [6.987, 4.584, 16.079], [2.223, 6.127, 15.071], [5.246, 2.781, 11.862], [7.593, 7.705, 22.042], [1.86, 4.149, 19.673], [3.457, 2.462, 21.76], [10.304, 8.659, 19.091], [4.888, 9.984, 19.272], [1.429, 10.152, 17.843], [0.932, 2.452, 21.562], [1.557, 8.099, 17.724], [8.711, 5.956, 21.75], [3.095, 4.481, 15.337], [6.178, 2.468, 21.561], [7.594, 0.71, 22.042], [3.456, 9.46, 21.749], [10.984, 0.039, 19.526], [6.22, 0.711, 23.509], [1.409, 1.024, 13.691], [7.241, 8.77, 16.062], [9.031, 7.702, 23.569], [1.475, 8.009, 15.776], [8.706, 2.461, 21.755], [3.78, 7.713, 23.567], [7.444, 4.282, 19.907], [4.927, 2.461, 23.146], [2.379, 9.661, 13.199], [2.341, 0.709, 22.042], [7.541, 10.146, 17.552], [3.78, 0.708, 23.568], [4.997, 1.621, 17.725], [0.929, 9.461, 21.556], [6.221, 7.71, 23.513], [6.716, 9.461, 19.303], [6.433, 5.997, 19.3], [3.78, 4.213, 23.577], [4.929, 5.96, 23.146], [4.812, 7.222, 16.821], [6.18, 9.455, 21.554], [7.656, 7.583, 19.973], [3.894, 7.232, 14.995], [5.813, 3.039, 15.39], [0.936, 5.955, 21.563], [7.295, 2.945, 17.546], [0.971, 0.705, 23.516], [8.703, 9.457, 21.76], [1.235, 2.656, 10.917], [10.451, -0.065, 14.499], [8.917, 6.105, 12.203], [5.661, 5.413, 17.388], [2.913, 6.294, 17.378], [10.126, 4.576, 13.58], [10.722, 6.396, 17.999], [1.992, 7.307, 19.779], [3.746, 2.731, 16.07], [10.728, 5.497, 15.488], [10.483, 1.186, 11.9], [3.414, 9.206, 11.486], [10.377, 6.884, 19.895], [8.578, 5.278, 17.154], [2.509, 2.325, 17.872], [5.757, 5.445, 11.734], [3.255, 9.325, 15.1], [6.71, 1.309, 16.338], [7.593, 6.725, 13.635], [10.634, 1.909, 19.061]]}, "run_times": ["melt and quench of 2 cells with the learned potential PET-MAD, 64 runs (164 atoms): 2,024 to 5,140 s each on 4 vCPUs (AMD EPYC, Intel Xeon).", "r²SCAN relaxation, 128 runs (164 atoms): 130 to 1,020 s each on 16 vCPUs (AMD EPYC, Intel Xeon).", "HSE06 single point, 4 runs (164 atoms): 425 to 596 s each on 16 vCPUs (AMD EPYC)."]}